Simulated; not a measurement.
{"formula": "NaLiMgSi", "space_group": "F-43m", "property": "band gap", "method": {"name": "HSE06, without phonons or spin–orbit coupling, but for the values that name the coupling", "program": "dft", "known_error": "In our tests on 27 semiconductors to which it gave under 1 eV, HSE06 missed the measured gap by 0.2 eV on average."}, "structure": {"cell": {"a": 6.619}, "sites": [["Na", "4a", 0, 0, 0], ["Li", "4c", 0.25, 0.25, 0.25], ["Mg", "4d", 0.75, 0.75, 0.75], ["Si", "4b", 0.5, 0.5, 0.5]], "relaxed_in": "r²SCAN", "starting_structure": "a calculated one from the Alexandria database"}, "values": {"band_gap_eV": 0.41, "gap_type": "indirect", "valence_top_at": "Γ", "conduction_bottom_at": "X", "least_direct_gap_eV": 1.83, "least_direct_gap_at": "Γ", "band_gap_with_spin_orbit_eV": 0.4}, "ground_state": {"method": "r²SCAN", "program": "dft", "energy_above_hull_meV_per_atom": 49, "band_gap_eV": 0.35, "magnetic_order": "none"}, "notes_on_the_results": {"notes": ["The gap with spin–orbit coupling is HSE06's, less the 0.01 eV that the coupling takes from the gap in r²SCAN on this structure."]}, "run_times": {"this_property": ["HSE06 single point with band energies (4 atoms, 6×6×6 k-mesh, bands at 1 k-point): 14 s on 16 vCPUs (Intel Xeon).", "r²SCAN+SOC single point with band energies (4 atoms, 6×6×6 k-mesh, with a search for the band edges over many further k-points): 15 s on 4 vCPUs (Intel Xeon).", "Together these used 4.7 vCPU-minutes.", "Of these, the runs added for a study of the band edges with spin–orbit coupling (methods run: r²SCAN+SOC) used 60 vCPU-seconds.", "A calculation may also rest on runs that weren't added for it."]}}